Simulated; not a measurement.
{"formula": "BaWO4", "space_group": "Cmcm", "property": "elastic stiffness", "method": {"name": "r²SCAN, from the stresses under small strains with the atoms relaxed, at 0 K", "program": "dft", "known_error": "In our tests of r²SCAN on semiconductors and insulators without moments, the bulk modulus was typically 6% from the measured one (167 crystals), and the shear modulus 4%, mostly too high (57)."}, "notes": ["The values leave out spin–orbit coupling.", "The remaining notes are on the crystal's structure and ground state.", "The gap in r²SCAN is typically 20 to 30% too narrow, by our tests."], "caution": "Some of these results are doubtful; see the notes after them.", "structure": {"cell": {"a": 3.955, "b": 14.457, "c": 5.939}, "sites": [["Ba", "4c", 0, 0.3605, 0.25], ["W", "4c", 0, 0.0953, 0.25], ["O", "4a", 0, 0, 0], ["O", "4c", 0, 0.5821, 0.25], ["O", "8f", 0, 0.1815, 0.0312]], "relaxed_in": "r²SCAN", "starting_structure": "a calculated one from the Materials Project"}, "values": {"bulk_modulus_GPa": null, "shear_modulus_GPa": null, "young_modulus_GPa": null, "poisson_ratio": null, "elastically_stable": null, "elastic_constants_GPa": null, "density_g_per_cm3": 7.53}, "measured": ["Measured on BaWO4 (tetragonal, I41/a): density 6.4 g/cm³."], "ground_state": {"method": "r²SCAN", "program": "dft", "energy_above_hull_meV_per_atom": 109, "magnetic_order": "none"}, "notes_on_the_results": {"notes": ["A strain of about 1% moves atoms by up to 0.18 Å, and that cell ends about 6 meV per atom below the relaxed crystal. So the crystal is unstable, or only a small barrier keeps it from a lower structure, and there are no reliable elastic constants. Atoms of the site W move furthest, one of them roughly along a, under the strain ε₃ = +1%, ε₆ = −1.5% (x along a and y in the plane of a and b).", "A linear fit to the stresses all the same gives, in GPa, C₁₁ = 337, C₁₂ = 34.9, C₁₃ = 109, C₂₂ = 121, C₂₃ = 28.9, C₃₃ = 213, C₄₄ = 14.0, C₅₅ = 118, C₆₆ = 36.6 (atoms relaxed under strains of about 1%, x along a and y in the plane of a and b). Hill's mean of those gives a bulk modulus of 100 GPa and a shear modulus of 52.0 GPa. These numbers may be far off, and don't count as results.", "That fit includes the lower structure's stress, so its numbers aren't this crystal's.", "The remaining notes are on the crystal's structure and ground state.", "The crystal lies 109 meV per atom above another structure of this formula, one from the Materials Project in space group I4_1/a."]}, "run_times": {"this_property": ["r²SCAN relaxation in a fixed cell for the elastic constants, 6 runs (12 atoms, 135 k-points): from 9 s to 14 s (both of those: 8 steps) on 16 vCPUs (AMD EPYC), summing to 70 s."]}}